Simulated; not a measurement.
{"property": "capture of carriers at a defect's level", "host": "monoclinic HfO₂", "formula": "HfO2", "space_group": "P2_1/c", "defect": "an interstitial Ir", "symbol": "Ir_i", "level": "(0/-1)", "method": "Every value is calculated by DFT, and not measured, in our plane-wave PAW DFT code. Each is under its method's name: the screened hybrid HSE06; DD-r²SCAN, which is r²SCAN with a share of 1/ε∞ = 0.22 of unscreened exact exchange; the middle-range hybrid HISS; or plain r²SCAN, whose gap is too narrow. The cell has 144 sites, on r²SCAN's lattice, with one mean-value k-point and smooth cutoffs centred on 510 eV (HSE06 and HISS) and 570 eV (DD-r²SCAN and r²SCAN). Each charge's start came from a search of many sites, shapes and spins in r²SCAN and HSE06. HSE06 relaxed those starts. To find two states that a downhill path joins, one charge's structure is then given the other charge and relaxed. Each method relaxed both states at those spins, and followed each along the line through the minima, with closed shells kept unpolarised. Lower electronic states were searched for at both minima's structures, and not at the other points. The points take a looser SCF tolerance than the default, which moved a test's energy by under 0.2 meV. Where the carrier leaves its orbital on the defect, the difference of the two curves is extended as a straight line. Levels have Kumagai and Oba's correction (Phys. Rev. B 89, 195205), and count from that method's own band edges. The ions beyond the cell are added, as a second vibration that a point charge displaces, to the relaxation energies, Huang–Rhys factors, light, barriers and cross-sections. Cross-sections follow Alkauskas, Yan and Van de Walle (Phys. Rev. B 90, 075202), on each method's anharmonic curves. All take HSE06's electron–phonon coupling with the bands within 26 meV of the edge, uncorrected for the cell's charge, and a point charge's Sommerfeld factor at HSE06's harmonic mean mass. That analysis is by our own code. There is no spin–orbit coupling, dispersion term, vibrational entropy or narrowing of the gap by vibrations.", "lab_check": {"result": "This kind missed most of the marks that were set before it was compared with measurements. Only its levels passed. The figures are HSE06's, mostly for Si, Ge and GaN, and no gate oxide or silicon nitride was checked.", "levels": "Passed in HSE06 and DD-r²SCAN, and missed in the other two. 55 of 57 were found, and missed by 0.13 eV on average (10% of the gap), and by up to 0.67. DD-r²SCAN's missed by 0.13, HISS's by 0.18 and r²SCAN's by 0.28. Differences within a host missed by 0.14 eV, which is 90% of their mean size, though those over 0.2 eV had the right sign in 93% of pairs. The only three in oxides (Ga₂O₃ and ZnO) were all about 0.4 eV too shallow (34 to 71% of their depth). HSE06's gaps of GaN and AlN are 8% too narrow, and the other hybrids' 5 to 16% too wide. Oxides' gaps may be further off.", "relaxation_energies": "Missed. 20 were too large by 0.17 eV on average (53% of the measured mean), as an offset and not a factor, and the other hybrids' were larger still. In GaN about 0.07 eV of that comes from how the measured ones are defined. Changes within a host were good to 28%, and those over 0.1 eV had the right sign in 96% of pairs. Ten phonon energies were 37% too low, largely as they leave out the ions beyond the cell.", "light": "Missed. All 16 energies were too low, by 0.45 eV on average (17%; DD-r²SCAN's missed by 12% and HISS's by 11%) and by up to 1.3 in ZnO, though changes over 0.2 eV within a host all had the right sign. Ten widths in GaN were within 11% on average, but their order was unreliable.", "cross_sections": "Missed badly. 30 of 44 got a value. The 16 that release under three times their relaxation energy were off by a median factor of 10, and by up to 10⁵. The other 14 were off by a median factor of about 6,000, and by up to 10¹⁰ or more, nearly all too low, as were all 7 at attractive centres.", "barriers": "Missed. The cross-sections' own had a value for only 11, which missed by 0.02 eV on average, or as much as their size. Of the 16 classical barriers on the curves, 8 were under 0.1 eV, and the rest were 0.12 to 2.3 eV. So a high barrier or a small cross-section here doesn't show that the real capture is slow."}, "known_error": "A random sample, of 69 levels of 25 defects, was repeated in HSE06 in a cell about twice as large, at one k-point. In gaps over 2 eV the levels moved by 0.3% of the gap on average, the relaxation energies by 1.5% of their mean and the barriers by 5% of theirs. In narrower gaps those were 1.3%, 7% and 27%, the last mostly in a few cases. Cross-sections typically moved under twofold, but at worst by over 10⁵ (in Ge). By the later, fuller set of those repeats, about one in nine distances between the minima, and one in seven Huang–Rhys factors, moved by 10% or more. Searching 26 crossings in all coordinates changed their barriers by about 20% of their mean, and lowered 5 by over 0.1 eV. In a small cell, VASP's HSE06 repeated 172 sums of the two relaxation energies to 0.3% of their mean in the wider gaps, and to 0.5% in the narrower. In one more it ended in another electronic state, and was 55% higher. A barrier that rests on an extended curve is rough. Searching 47 defects again, with three times the random moves, found a state that was over 0.1 eV lower at 5 of their 154 stable charges (3%), all in oxides.", "definitions": "Q is the mass-weighted distance along the straight line from the higher charge's minimum (x = 0) to the lower's (x = 1). A charge's relaxation energy is its energy at the other's structure above its own minimum. Its phonon energy is from the cell's curvature along Q about that minimum, and its Huang–Rhys factor counts the phonons in its relaxation. A barrier on the curves is the least classical energy at which the two states meet, with the carrier at its band's edge. Tunnelling or a crossing off the line can make a real activation energy far lower, and a repulsive centre's field adds to it. Marcus's is (released − λ)²/4λ, for the mean relaxation energy λ, where the two are within twofold. A capture is inverted if it releases more than the final charge's relaxation energy. Light's energies are vertical ones, between the level and that band's edge. They're given where they lie in the gap and both charges keep the carrier on the defect, and don't show that it glows. A width is at half height, for a Gaussian. It takes one vibration along the line for all those in the cell, and so is narrower than they would give wherever soft and stiff ones both take part. A cross-section is for direct capture by many phonons alone, into one final structure, and is the coefficient over √(3kT/m), with the density-of-states mass. It leaves out capture through excited or hydrogen-like states, other vibrations, Auger capture and light, so a real one can be far larger. The carrier is taken to be in its band, though many oxides trap holes by themselves. A host's atom between the sites, with an empty site beside it, has sometimes just swung aside by about 1 Å, with its bonds whole. A small v is a vacancy.", "notes_with_values_in_HSE06_unless_they_name_another_method": ["In this host HSE06 traps a hole with no defect, about 0.11 eV from its band's edge. So a defect binds one only by as much as its level is deeper than that.", "Some of these results are doubtful; see the notes after them."], "band_gap_eV": {"HSE06": 5.72, "DD-r²SCAN": 6.58, "HISS": 6.58, "r²SCAN": 4.59}, "level_above_valence_band_eV": {"HSE06": 3.4, "DD-r²SCAN": 3.93, "HISS": 4.17, "r²SCAN": 2.58}, "distance_between_the_minima_u½Å": {"HSE06": 2.83, "DD-r²SCAN": 2.86, "HISS": 2.9, "r²SCAN": 2.74}, "longest_move_of_an_atom_Å": {"HSE06": 0.16, "DD-r²SCAN": 0.16, "HISS": 0.16, "r²SCAN": 0.15}, "part_of_each_relaxation_energy_from_ions_beyond_the_cell_eV": 0.28, "states": [{"charge": 0, "net_spin_μB": 1, "structure_in_HSE06": "One Ir lies between the sites, with 4 O at 2.01 to 2.56 Å and 5 Hf at 2.62 to 2.82 Å.", "relaxation_energy_eV": {"HSE06": 1.03, "DD-r²SCAN": 1.1, "HISS": 1.12, "r²SCAN": 0.99}, "phonon_energy_meV": {"HSE06": 29, "DD-r²SCAN": 29, "HISS": 29, "r²SCAN": 29}, "Huang_Rhys_factor": {"HSE06": 30.0, "DD-r²SCAN": 31.0, "HISS": 32.0, "r²SCAN": 28.0}}, {"charge": -1, "net_spin_μB": 0, "structure_in_HSE06": "One Ir lies between the sites, with 4 O at 1.99 to 2.54 Å and 5 Hf at 2.60 to 2.79 Å.", "relaxation_energy_eV": {"HSE06": 1.12, "DD-r²SCAN": 1.16, "HISS": 1.2, "r²SCAN": 1.05}, "phonon_energy_meV": {"HSE06": 30, "DD-r²SCAN": 30, "HISS": 31, "r²SCAN": 30}, "Huang_Rhys_factor": {"HSE06": 31.0, "DD-r²SCAN": 32.0, "HISS": 33.0, "r²SCAN": 29.0}}], "electron_capture": {"reaction": "Ir_i(0) + e⁻ → Ir_i(-1)", "centre": "neutral", "energy_released_eV": {"HSE06": 2.32, "DD-r²SCAN": 2.65, "HISS": 2.41, "r²SCAN": 2.01}, "Marcus's_barrier_eV": {"HSE06": 0.36, "DD-r²SCAN": 0.51, "HISS": 0.33, "r²SCAN": 0.24}, "emitted_light_eV": {"HSE06": 1.2, "DD-r²SCAN": 1.48, "HISS": 1.21, "r²SCAN": 0.96}, "its_width_at_0_K_eV": {"HSE06": 0.52, "DD-r²SCAN": 0.52, "HISS": 0.53, "r²SCAN": 0.5}, "absorbed_light_that_frees_the_carrier_eV": {"HSE06": 3.35, "DD-r²SCAN": 3.74, "HISS": 3.53, "r²SCAN": 3.0}, "direct_multiphonon_cross_section_at_300_K_cm²": {"HSE06": 1.8e-18, "DD-r²SCAN": 5.6e-20, "HISS": 2.9e-18, "r²SCAN": 2.1e-17}, "its_range_among_the_hybrids_in_decades": 1.7, "in_HSE06": {"coupling_eV_per_u½Å": 0.015, "coupling_taken_at": "Ir_i(-1)", "Sommerfeld_factor_at_300_K": 1.0, "coefficient_at_300_K_cm³_per_s": 1.7e-11, "cross_section_cm²": {"150 K": 3.7e-19, "450 K": 7.5e-18}, "its_activation_energy_near_300_K_eV": 0.08}}, "hole_capture": {"reaction": "Ir_i(-1) + h⁺ → Ir_i(0)", "centre": "attractive", "energy_released_eV": {"HSE06": 3.4, "DD-r²SCAN": 3.93, "HISS": 4.17, "r²SCAN": 2.58}, "barrier_rests_on_an_extended_curve_in": "HSE06, DD-r²SCAN, HISS and r²SCAN", "barrier_on_the_curves_eV": {"HISS": "over 2.5"}, "Marcus's_barrier_eV": {"HSE06": 1.25, "DD-r²SCAN": 1.74, "HISS": 1.95, "r²SCAN": 0.6}, "emitted_light_eV": {"HSE06": 2.37, "DD-r²SCAN": 2.84, "HISS": 3.05, "r²SCAN": 1.59}, "its_width_at_0_K_eV": {"HSE06": 0.46, "DD-r²SCAN": 0.5, "HISS": 0.48}, "absorbed_light_that_frees_the_carrier_eV": {"HSE06": 4.51, "DD-r²SCAN": 5.1, "HISS": 5.37, "r²SCAN": 3.63}, "doubts_on_the_cross_section": "In HSE06 the capture releases over three times its relaxation energy, where one vibration gives far too little, and other routes usually take over. An attractive centre often captures much faster through its hydrogen-like states.", "direct_multiphonon_cross_section_at_300_K_cm²": {"HSE06": "under 1e-24", "DD-r²SCAN": "under 1e-24", "HISS": "under 1e-24", "r²SCAN": 4.1e-20}, "in_HSE06": {"coupling_eV_per_u½Å": 0.011, "coupling_taken_at": "Ir_i(0)", "Sommerfeld_factor_at_300_K": 15.0}}, "agreement_between_methods": {"the_level_lies": {"in the gap's upper half": "HSE06, DD-r²SCAN, HISS and r²SCAN"}, "the_lower_barrier_on_the_curves_is": {"the electron's": "HSE06, DD-r²SCAN, HISS and r²SCAN"}, "the_electron's_capture_is": {"inverted": "HSE06, DD-r²SCAN, HISS and r²SCAN"}, "the_hole's_capture_is": {"inverted": "HSE06, DD-r²SCAN, HISS and r²SCAN"}, "range_of_λ_among_the_hybrids_as_percent_of_its_mean": 8}, "atoms_in_HSE06": {"orbital_that_takes_the_carrier": "By Löwdin's projections at x = 0.5 and one k-point, which can make like atoms differ, it has 44% on Ir1 (mostly d), 15% on Hf4 (mostly d), 11% on O3 (mostly p), 7% on O5 (mostly p) and 6% on Hf5 (mostly d), and 2% on the half of the atoms that is furthest from the defect.", "bonds_and_near_distances_that_change_most_Å_from_0_to_-1": ["O3–Ir1 2.130 → 2.251", "Hf6–O5 2.167 → 2.070", "Hf4–Ir1 2.768 → 2.671", "Hf4–O8 2.130 → 2.209", "Hf2–Ir1 2.662 → 2.598", "O7–Hf4 2.170 → 2.229"], "columns": "atom | place at x = 0, in Å from the defect's middle | move to x = 1, in Å | moments at x = 0 and 1, in μB | Bader charges likewise", "nearest_atoms": ["Ir1 | 0.00 0.00 0.00 | -0.04 0.00 0.06 | 0.54 0.00 | 0.01 -0.35", "O1 | -0.91 -1.37 1.15 | -0.02 -0.01 0.04 | 0.00 0.00 | -1.25 -1.24", "O2 | 1.52 1.05 -0.92 | -0.02 -0.03 0.03 | 0.01 0.00 | -1.34 -1.35", "O3 | -1.35 1.64 0.16 | -0.10 0.11 0.02 | 0.11 0.00 | -1.27 -1.31", "O4 | 1.26 1.23 1.86 | -0.01 0.00 0.00 | 0.00 0.00 | -1.39 -1.39", "Hf1 | 0.91 -0.52 -2.40 | 0.00 -0.03 0.06 | 0.02 0.00 | 2.67 2.65", "Hf2 | -2.54 -0.07 0.80 | 0.01 0.02 -0.01 | -0.01 0.00 | 2.67 2.63", "O5 | 2.15 -1.54 -0.69 | 0.14 -0.06 -0.04 | 0.10 0.00 | -1.38 -1.40", "Hf3 | 0.51 2.66 0.39 | -0.04 -0.01 0.00 | -0.01 0.00 | 2.70 2.68", "Hf4 | 0.52 -2.71 0.26 | 0.03 0.10 -0.04 | 0.10 0.00 | 2.70 2.63", "O6 | -0.15 -2.19 -1.74 | 0.04 -0.06 -0.07 | 0.03 0.00 | -1.35 -1.35", "Hf5 | 2.70 -0.05 0.81 | -0.05 -0.04 -0.03 | 0.04 0.00 | 2.71 2.69", "O7 | 1.59 -4.21 -0.88 | 0.02 -0.01 -0.01 | 0.00 0.00 | -1.40 -1.40", "O8 | 1.16 -4.12 1.72 | 0.01 0.02 0.00 | 0.00 0.00 | -1.41 -1.41", "Hf6 | 3.14 -3.06 -1.87 | 0.02 -0.02 -0.02 | 0.01 0.00 | 2.77 2.77"]}, "curves_in_HSE06": {"columns": "x | Q in u½Å | the cell's energy in eV above its own minimum, of Ir_i(0) | of Ir_i(-1). Brackets mark a point that the curve leaves out, as one charge's electrons are changing their state there or before it, and a dash one that wasn't obtained.", "points": ["-1.86 | -5.27 | 2.566 | (5.205)", "-1.35 | -3.82 | 1.389 | (4.086)", "-0.88 | -2.48 | 0.597 | 2.784", "-0.42 | -1.20 | 0.140 | 1.655", "0.00 | 0.00 | 0.000 | 0.836", "0.25 | 0.71 | 0.048 | 0.475", "0.50 | 1.42 | 0.194 | 0.213", "0.75 | 2.12 | 0.434 | 0.054", "1.00 | 2.83 | 0.746 | 0.000", "1.40 | 3.98 | (1.239) | 0.143", "1.83 | 5.18 | – | 0.603", "2.26 | 6.40 | – | 1.403", "2.71 | 7.67 | – | 2.603"]}, "host_crystal": {"primitive_cell_Å": ["5.1136 0.0000 -0.0068", "0.0000 5.1816 0.0000", "-0.8647 0.0000 5.2237"], "supercell_matrix": [[-1, 2, -1], [1, 2, 1], [2, -1, -1]], "nearest_image_Å": 12.4, "means_over_directions_in_r²SCAN": {"optical_permittivity": 4.55, "static_permittivity": 17.6, "mean_longitudinal_optical_phonon_meV": 83}, "masses_of_one_band_and_valley_in_HSE06": {"electron": {"density_of_states": 1.6, "harmonic_mean": 1.3}, "hole": {"density_of_states": 3.1, "harmonic_mean": 2.7}}}, "notes_on_the_results": {"notes_with_values_in_HSE06_unless_they_name_another_method": ["This Ir_i(0) lies 0.11 eV above the lowest that was found at that charge, and so is metastable. The level between the two charges' lowest states is at 3.50 eV from the valence band's edge.", "Ir_i(0) is never the lowest charge (a negative U), by at least 0.77 eV: +1 and -1 are equal at 4.27 eV from the valence band's edge.", "In r²SCAN the carrier changes its orbital on the defect between the minima. The curves keep to one orbital, so barriers beyond that change are less sure."]}, "run_times": ["HSE06 relaxation and search for lower electronic states in our DFT code, 4 runs (145 atoms): 31 to 48 s each on one H200.", "HSE06 in our DFT code: both charges' relaxations, the points of both curves, and the searches for lower electronic states (145 atoms): 280 s on one H200.", "HSE06 relaxation of the perfect supercell, and band edges in the primitive cell, in our DFT code (144 atoms): 19 s on one H200.", "HSE06 electron–phonon couplings with the band edges in our DFT code (145 atoms): 164 s on one H200.", "DD-r²SCAN in our DFT code: both charges' relaxations, the points of both curves, and the searches for lower electronic states (145 atoms): 374 s on one H200.", "DD-r²SCAN relaxation of the perfect supercell, and band edges in the primitive cell, in our DFT code (144 atoms): 26 s on one H200.", "HISS in our DFT code: both charges' relaxations, the points of both curves, and the searches for lower electronic states (145 atoms): 333 s on one H200.", "HISS relaxation of the perfect supercell, and band edges in the primitive cell, in our DFT code (144 atoms): 49 s on one H200.", "r²SCAN in our DFT code: both charges' relaxations, the points of both curves, and the searches for lower electronic states (145 atoms): 1,270 s on 32 vCPUs (Intel Xeon).", "r²SCAN relaxation of the perfect supercell, and band edges in the primitive cell, in our DFT code (144 atoms): 21 s on 32 vCPUs (AMD EPYC)."]}